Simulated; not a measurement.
{"formula": "La3AgAl", "space_group": "C2/m", "property": "orbital make-up of the electronic states", "method": {"name": "r²SCAN, with Löwdin's projections of the states", "program": "our DFT code", "known_error": "In our tests on 61 crystals, our DFT code and VASP agreed within 0.05 eV on a centre and 1 point on a share nine times in ten, but another choice of orbitals often changes a share by 10 to 60% of itself, and typically moves a centre by 0.1 eV, or by 0.3 for an early metal's d and 0.7 for a metal's p."}, "notes": ["Our DFT code projects the states on free atoms' orbitals, made orthogonal by Löwdin's method, and our own script averages over energy, so counts and shares are approximate.", "A shell's centre is the mean energy of the middle 80% of its filled states, over all its element's atoms, and its marks are the means around their 10% and 90% points. Its count includes its share of the bonds, so a formally empty shell has one too.", "Energies are from the Fermi level, and states are counted down to −12 eV, or −17 for La 5d and Al 3p. A shell may have gaps between its marks, so its centre is a mean and needn't be a level. Weight in a distant band can pull a mark far out, and the centre too.", "Densities of states are of both spins, and are converged to about 5%, except beside narrow peaks and in dips. Those at the Fermi level are averaged over about 0.1 eV, so beside a steep edge they take in its tail.", "The rest of the states lies in shells that aren't named, such as most elements' outer s, or in no orbital, as between the atoms. Most metals' empty p shells aren't projected on, so their neighbours' counts and shares take in part of that weight.", "The d shell of La is wide enough to take in part of the neighbours' states, so its weight in the filled states and at the Fermi level can be too high.", "The f shell of La is empty in the free atom, so its count is mixed in from other states, and its weight in the filled states and at the Fermi level depends much on the projection."], "caution": "The crystal's structure or ground state is in some doubt; see the notes after the results.", "structure": {"cell": {"a": 16.124, "b": 5.37, "c": 6.827, "beta": 97.34}, "sites": [["La", "4i", 0.0253, 0, 0.2686], ["La", "4i", 0.2192, 0, 0.6293], ["La", "4i", 0.3923, 0, 0.0482], ["Ag", "4i", 0.2035, 0, 0.104], ["Al", "4i", 0.4171, 0, 0.523]], "relaxed_in": "r²SCAN", "starting_structure": "a calculated one from the Alexandria database"}, "values": {"filled_shells": {"La 5d": {"electrons_per_atom": 2.3, "centre_eV": -1.4, "lower_mark_eV": -4.1, "upper_mark_eV": -0.2}, "La 4f": {"electrons_per_atom": 0.1, "centre_eV": -1.0, "lower_mark_eV": -3.9, "upper_mark_eV": -0.1}, "Ag 4d": {"electrons_per_atom": 9.7, "centre_eV": -5.05, "lower_mark_eV": -5.3, "upper_mark_eV": -4.8}, "Al 3p": {"electrons_per_atom": 2.1, "centre_eV": -1.59, "lower_mark_eV": -3.7, "upper_mark_eV": -0.5}}, "states_at_the_fermi_level_per_eV_per_atom": 0.88, "mean_states_per_eV_per_atom_in_ranges_from_the_fermi_level": {"−1.5 to 0 eV": 0.85, "−0.3 to 0 eV": 0.8, "0 to 0.3 eV": 0.9, "0 to 1.5 eV": 1.24}, "shares_at_the_fermi_level_percent": {"La 5d": 71, "La 4f": 8, "Al 3p": 7, "Ag 4d": 2, "the rest": 12}, "states_at_the_fermi_level_per_eV_per_atom_of_its_element": {"La 5d": 1.04, "La 4f": 0.11, "Ag 4d": 0.076, "Al 3p": 0.32}}, "ground_state": {"method": "r²SCAN", "program": "our DFT code", "energy_above_hull_meV_per_atom": 36, "magnetic_order": "ferromagnetic", "kind_of_order_is_decided_in_this_method": false}, "notes_on_the_results": {"notes": ["Within 1.5 eV of the Fermi level the density of states, per eV and atom and averaged over about 0.1 eV, is highest (2.48) at the upper end of that range. Within 1.5 eV of the Fermi level it is lowest (0.66) at the lower end of that range.", "The remaining notes are on the crystal's structure and ground state.", "The magnetic order is undecided, since the lowest states are too close to rank with confidence. DFT often gives a metal weak moments that the real one lacks, so this one's may not be real."]}, "run_times": {"this_property": ["Our DFT code, r²SCAN single point with density of states (10 atoms, 294 k-points, 1,690-point k-mesh for the density of states, spin-polarised): 2.8 min on 16 vCPUs (AMD EPYC)."]}}